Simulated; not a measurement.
{"formula": "GdIr4B4", "space_group": "P4_2/n", "property": "magnetic ground state among collinear orders", "method": {"name": "r²SCAN", "program": "dft", "known_error": "On compounds whose moments are Gd's in our tests, it told rightly whether a magnet has a net moment or is an antiferromagnet in 74 of 88, and gave a net moment to 14 of the 68 antiferromagnets. Its competing phases and elements may have used one too. Put on one zero, their energies agreed within 0.13 meV per atom in nine of ten, but about one magnetic run in fifty ended in another state."}, "notes": ["The moments are spins alone, and a site's is that within a sphere whose radius is about 0.4 of its atom's shortest bond.", "The values with spin–orbit coupling rest on a further run, with no atom moved and the spins started along c. All the others leave it out.", "r²SCAN can choose the wrong magnetic order in a metal."], "caution": "Some of these results are doubtful; see the notes after them.", "structure": {"origin_choice": 2, "cell": {"a": 7.621, "c": 3.961}, "sites": [["Gd", "2a", 0.25, 0.25, 0.25], ["Ir", "8g", 0.0898, 0.6407, 0.1391], ["B", "8g", 0.0276, 0.9073, 0.1406]], "relaxed_in": "r²SCAN", "starting_structure": "a calculated one from the Materials Project"}, "values": {"magnetic_order": "antiferromagnetic", "kind_of_order_is_decided_in_this_method": false, "net_moment_μB_per_formula_unit": 0.0, "site_moments_μB": {"Gd": [7.01, -7.01]}, "with_spin_orbit": {"sizes_of_spin_moments_μB": {"Gd": 6.98}}, "without_it_on_the_same_k_points": {"sizes_of_spin_moments_μB": {"Gd": 7.01}}, "list_of_orders": [{"order": "the ground state's order (spins opposed in all of the Gd–Gd pairs at 3.96 Å and half at 5.74 Å)", "energy_meV_per_magnetic_atom": -2.5}, {"order": "spins opposed in none of the Gd–Gd pairs at 3.96 Å and all at 5.74 Å", "energy_meV_per_magnetic_atom": -1.8}, {"order": "spins opposed in none of the Gd–Gd pairs at 3.96 Å and half at 5.74 Å", "energy_meV_per_magnetic_atom": -1.5}, {"order": "parallel spins", "energy_meV_per_magnetic_atom": 0}]}, "ground_state": {"method": "r²SCAN", "program": "dft", "energy_above_hull_meV_per_atom": 0}, "notes_on_the_results": {"notes": ["By their coarse meshes of k-points, the list's energies can be several meV off.", "The magnetic order is undecided, since the lowest states are too close to rank with confidence. One of them has a net moment of 7.1 μB per formula unit, and the values are for another. Spins are opposed in all of the Gd–Gd pairs at 3.96 Å and in half at 5.74 Å. The spins form (111) layers 1.6 Å apart, two up and two down.", "This is the lowest state found from six collinear starts. The list's distances and energies, per Gd, are from rougher runs with fewer k-points, on the structure relaxed from parallel spins. With the full k-points, and relaxed only where that promised a gain, this state lies 2.9 meV per Gd below parallel spins. Relaxing this order promised next to no gain, so its structure is the one to which the parallel start relaxed."]}}